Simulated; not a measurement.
{"formula": "Fe5Ti3O12", "space_group": "P1", "property": "band gap", "method": {"name": "HSE06, without phonons or spin–orbit coupling", "program": "dft", "known_error": "In our tests on 44 magnetic insulators of 3d metals, HSE06 missed the measured gap, mostly an edge of absorption, by 0.7 eV on average, and was usually too wide."}, "notes": ["The least direct gap is taken within one spin.", "Coordinates of k are in the reciprocal axes of the conventional cell.", "The remaining notes are on the crystal's structure and ground state.", "r²SCAN+U can choose the wrong magnetic order, or give one to a crystal that really has none."], "structure": {"cell": {"a": 5.504, "b": 7.496, "c": 10.205, "alpha": 90.04, "beta": 90, "gamma": 84.15}, "sites": [["Fe", "1a", 0, 0, 0], ["Fe", "1a", -0.0007, 0.5042, 0.9999], ["Fe", "1a", 0.4196, 0.7057, 0.5003], ["Fe", "1a", 0.422, 0.7059, 1.0008], ["Fe", "1a", 0.4962, 0.4953, 0.2447], ["Fe", "1a", 0.4988, 0.4964, 0.752], ["Fe", "1a", 0.4911, -0.0065, 0.7522], ["Fe", "1a", 0.9246, 0.2169, 0.2493], ["Fe", "1a", 0.9884, 0.9988, 0.5046], ["Fe", "1a", 0.9952, 0.4986, 0.4974], ["Ti", "1a", 0.4089, 0.213, 0.5007], ["Ti", "1a", 0.4217, 0.2002, 0.0028], ["Ti", "1a", 0.5077, 0.9983, 0.2539], ["Ti", "1a", 0.9155, 0.7077, 0.7524], ["Ti", "1a", 0.9186, 0.707, 0.2484], ["Ti", "1a", 0.912, 0.2103, 0.7521], ["O", "1a", 0.0538, 0.2637, 0.9138], ["O", "1a", 0.0601, 0.7474, 0.0874], ["O", "1a", 0.0532, 0.7494, 0.5845], ["O", "1a", 0.0649, 0.2535, 0.4353], ["O", "1a", 0.1846, 0.6158, 0.8441], ["O", "1a", 0.1891, 0.6132, 0.3521], ["O", "1a", 0.1991, 0.1123, 0.6631], ["O", "1a", 0.2407, 0.0987, 0.1556], ["O", "1a", 0.3573, 0.4337, 0.0696], ["O", "1a", 0.3661, 0.4472, 0.5709], ["O", "1a", 0.354, 0.963, 0.9227], ["O", "1a", 0.3767, 0.9509, 0.4229], ["O", "1a", 0.5507, 0.2432, 0.3407], ["O", "1a", 0.5663, 0.769, 0.1839], ["O", "1a", 0.556, 0.7615, 0.6686], ["O", "1a", 0.571, 0.2441, 0.8391], ["O", "1a", 0.6809, 0.1204, 0.605], ["O", "1a", 0.6969, 0.1085, 0.0958], ["O", "1a", 0.7069, 0.6015, 0.4048], ["O", "1a", 0.7141, 0.6063, 0.898], ["O", "1a", 0.863, 0.9439, 0.3158], ["O", "1a", 0.8669, 0.4595, 0.1718], ["O", "1a", 0.8603, 0.9451, 0.813], ["O", "1a", 0.8757, 0.4419, 0.6758]], "relaxed_in": "r²SCAN+U (U = 2.5 eV on Fe and 1.4 eV on Ti)", "starting_structure": "a calculated one from the Materials Project"}, "values": {"band_gap_eV": 1.54, "gap_type": "indirect", "valence_top_at": "zone-boundary point k = (0.5, 0.5, −0.5)", "conduction_bottom_at": "Γ", "least_direct_gap_eV": 1.6, "least_direct_gap_at": "zone-boundary point k = (0.5, 0.5, −0.5)", "sizes_of_the_largest_moments_within_atomic_spheres_μB": {"Fe": 3.96, "O": 0.11}}, "ground_state": {"method": "r²SCAN+U", "program": "dft", "energy_above_hull_meV_per_atom": 20, "band_gap_eV": 1.08, "magnetic_order": "ferrimagnetic"}, "notes_on_the_results": {"notes": ["Both edges belong to the minority spin."]}, "run_times": {"this_property": ["HSE06 single point with band energies, 2 runs (40 atoms, 18 k-points, bands at 7 k-points, spin-polarised): 4.5 to 6.2 min each on 32 vCPUs (Intel Xeon).", "PBEsol+U single point, 2 runs (40 atoms, 6 k-points, spin-polarised): 45 to 82 s each on 4 vCPUs (Intel Xeon).", "PBEsol+U search for the lowest filling of the orbitals (40 atoms, 6 k-points, spin-polarised, light settings): 14 min on 4 vCPUs (Intel Xeon).", "Together these used 6.8 vCPU-hours."]}}